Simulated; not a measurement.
{"formula": "Sr2GaNbO6", "space_group": "Fm-3m", "property": "electric field gradients and quadrupole couplings", "method": {"name": "r²SCAN", "program": "dft", "known_error": "In our tests on 74 crystals, 83 quadrupole couplings of various elements lay typically 10% from the measured ones, and within 25% four times in five, though small ones can be far off."}, "notes": ["The gradients are for atoms at rest. Vzz is the tensor's principal value of largest size. A coupling is the size of eQVzz/h, for the isotope's tabulated quadrupole moment Q (Stone, IAEA, INDC(NDS)-0833, 2021).", "The remaining notes are on the crystal's structure and ground state.", "In a wide-gap oxide of Ti, V, Nb, Ta, Mo or W, the gap in r²SCAN is typically 0 to 15% below the measured edge of absorption, by our tests."], "structure": {"cell": {"a": 7.893}, "sites": [["Sr", "8c", 0.25, 0.25, 0.25], ["Ga", "4a", 0, 0, 0], ["Nb", "4b", 0.5, 0.5, 0.5], ["O", "24e", 0.2497, 0, 0]], "relaxed_in": "r²SCAN", "starting_structure": "a calculated one from the Materials Project"}, "values": {"sites": {"Sr": {"Vzz_1e21_V_per_m2": 0.0}, "Ga": {"Vzz_1e21_V_per_m2": 0.0}, "Nb": {"Vzz_1e21_V_per_m2": 0.0}, "O": {"Vzz_1e21_V_per_m2": 3.13, "asymmetry": 0.0, "Vzz_axis": "along ⟨100⟩ (along its bonds to Ga and Nb)", "isotope": "17O", "quadrupole_coupling_size_MHz": 1.94, "highest_NQR_line_MHz": 0.582}}}, "ground_state": {"method": "r²SCAN", "program": "dft", "energy_above_hull_meV_per_atom": 0, "magnetic_order": "none"}, "notes_on_the_results": {"notes": ["Among the atoms of O, Vzz lies along 3 different directions.", "By Löwdin's projections, O's p orbital along the axis of Vzz holds 1.60 electrons, and the two across it 1.69 each on average. These counts move charge from anions to cations, so they compare only between sites with like neighbours, and to about 0.03 electron. In our tests an imbalance of under 0.2 electron followed the gradient poorly."]}, "run_times": {"this_property": ["r²SCAN single point with electric field gradients (10 atoms, 7×7×7 k-mesh): 5 s on 4 vCPUs (AMD EPYC).", "r²SCAN single point (10 atoms, 7×7×7 k-mesh): 6 s on 4 vCPUs (AMD EPYC).", "Together these used 44 vCPU-seconds."]}}